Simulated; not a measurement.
{"reaction": "ScCp2(NHtBu) → ScCp2 + NHtBu", "what": "Loss of NHtBu from (tert-butylamido)bis(cyclopentadienyl)scandium as a radical, in the gas", "ligands": {"Cp": "cyclopentadienyl", "NHtBu": "tert-butylamido"}, "about": "Each species is calculated as one uncharged molecule in vacuum, in its lowest form found, whatever its form in a real solid, liquid or vapour. Molecules are chosen to fill series, and some have never been made.", "series": ["Loss of NHtBu from MCp2(NHtBu) as a radical, in the gas", "Loss of X from ScCp2X as a radical, in the gas", "Loss of NHtBu from Sc(NHtBu)Z2 as a radical, in the gas"], "method": {"program": "The DFT code, in Gaussian basis sets, with all electrons and scalar relativity (X2C).", "structures": "Shapes, conformers and spins were searched with the learned potential OrbMol-v2. The lowest few of each spin were then relaxed in PBE0-D3(BJ), which also gave the harmonic vibrations. That used x2c-TZVPPall on C and H, and the energies' basis on other atoms.", "energies": "Single points on those structures, each with a search for lower electronic states, in x2c-TZVPPall (quadruple zeta from K on) with added diffuse functions, and with no counterpoise correction. Open shells are unrestricted, and so is a singlet where that lowers it. Each species has the spin that is lowest in ωB97M-V, which is the main method. ωB97M(2) is a double hybrid. Its second-order term can fail badly for a partly filled d shell, above all in the first row.", "CCSD(T)": "On restricted Hartree–Fock orbitals, in x2c-TZVPPall, plus MP2's change on going to x2c-QZVPPall with added diffuse functions. Hf to Hg instead have cc-pwCVTZ-PP and cc-pwCVQZ-PP, with core potentials. The valence is correlated, with any shells just under it, and the rest is frozen. It isn't extrapolated to a complete basis.", "thermal_terms": "An ideal gas at 1 bar, of rigid rotors with PBE0-D3(BJ)'s unscaled harmonic vibrations. The entropy of modes under about 100 cm⁻¹ is damped by Grimme's formula. Only one conformer counts, so entropies and free energies of floppy molecules are rough. All the methods share these terms, and the spin–orbit shift.", "charges_and_bond_orders": "Intrinsic charges and spin populations come from the DFT code's own form of intrinsic atomic orbitals, and bond orders are Wiberg–Mayer indices in similar orbitals.", "spin_orbit_coupling": "Only degenerate radicals' first-order lowering is counted, from their PBE0 orbitals, or for a free atom from the DFT code's built-in PBE atom."}, "check_against_measurements": "This reaction counts as unchecked, as the check had too few cases like it. On 30 measured transition metals' bond enthalpies (nearly all to F, Cl or methyl, and none of them to Zr or Hf), ωB97M-V is off by a mean of 18 kJ/mol (4.8%), and passes the marks that were set beforehand.", "check_of_the_search": "Of 139 random reactions that were searched again, with 2.5 times the effort and other random starts, 0 of 263 species and 2 of 32 saddles came out over 4 kJ/mol lower. The largest fall in a barrier was 41 kJ/mol (13%). The reaction enthalpies moved by a mean of 0.1 kJ/mol (0.04%). That leaves out 1 whose repeat hadn't ended.", "products_less_reactants": {"enthalpy_at_298_K_kJ_per_mol": {"ωB97M-V": 345.3, "PBE0-D3(BJ)": 333.5, "r²SCAN-D4": 335.8, "ωB97M(2)": 365.0, "CCSD(T)": 369.2}, "agreement": "The 5 values agree on its sign. They span 36 kJ/mol, or 10% of ωB97M-V's.", "its_parts_kJ_per_mol": {"ωB97M-V electronic energy": 360.2, "spin–orbit shift": -0.6, "PBE0-D3(BJ) zero-point energy": -17.9, "heating to 298 K": 3.6}, "PBE0-D3(BJ)_entropy_at_298_K_J_per_mol_K": 214, "ωB97M-V_Gibbs_energy_at_1_bar_kJ_per_mol": {"298 K": 281, "500 K": 238, "700 K": 195}, "D3(BJ)_dispersion's_part_of_PBE0's_value_kJ_per_mol": 27.3}, "the_broken_bond_in_PBE0-D3(BJ)": {"ligand": "NHtBu", "distances_Å": {"Sc–N": 2.011}, "bond_order": 0.96, "relaxed_force_constant_N_per_m": 231, "ligand's_intrinsic_charge_e": -0.37, "ligand's_Bader_charge_e": -0.62, "electronic_energy_to_part_the_unrelaxed_fragments_kJ_per_mol": 381, "their_relaxation_afterwards_kJ_per_mol": {"the rest": -23, "the ligand": -9}}, "ceilings_on_the_rate": {"method": "A rough ceiling, as no path was searched: the equilibrium constant, times the rate at which the two products would rejoin if every collision of hard spheres 5 Å across did so, and at most kT/h. A barrier to rejoining, a change of spin or the need to line up makes the real rate lower, perhaps by powers of ten. It's the forward rate alone, in the high-pressure limit, so a small molecule at a reactor's pressure can be far slower, and a surface far faster. The rates aren't checked against measurements, and an error of 10 kJ/mol changes one 8-fold at 300 °C. The methods share their entropies, whose error can be tenfold too, and isn't in the spread.", "200 °C": {"log10_of_the_rate_per_s": {"ωB97M-V": -17.2, "PBE0-D3(BJ)": -15.9, "r²SCAN-D4": -16.1, "ωB97M(2)": -19.4, "CCSD(T)": -19.8}, "spread_across_methods_in_powers_of_ten": 3.9, "in_ωB97M-V": {"set_by": "the products' parting", "ΔH_kJ_per_mol": 344, "log10_of_the_prefactor_of_exp(−ΔH/RT)_per_s": 20.8}}, "300 °C": {"log10_of_the_rate_per_s": {"ωB97M-V": -10.6, "PBE0-D3(BJ)": -9.5, "r²SCAN-D4": -9.7, "ωB97M(2)": -12.4, "CCSD(T)": -12.8}, "spread_across_methods_in_powers_of_ten": 3.3, "in_ωB97M-V": {"set_by": "the products' parting", "ΔH_kJ_per_mol": 344, "log10_of_the_prefactor_of_exp(−ΔH/RT)_per_s": 20.7}}, "400 °C": {"log10_of_the_rate_per_s": {"ωB97M-V": -5.9, "PBE0-D3(BJ)": -5.0, "r²SCAN-D4": -5.2, "ωB97M(2)": -7.5, "CCSD(T)": -7.8}, "spread_across_methods_in_powers_of_ten": 2.8, "in_ωB97M-V": {"set_by": "the products' parting", "ΔH_kJ_per_mol": 343, "log10_of_the_prefactor_of_exp(−ΔH/RT)_per_s": 20.6}}}, "species": [{"species": "ScCp2(NHtBu)", "name": "(tert-butylamido)bis(cyclopentadienyl)scandium", "formula": "C14H20NSc", "spin": "singlet", "starts_relaxed": {"by the learned potential": 32, "by DFT, until clearly higher": 1}, "in_PBE0-D3(BJ)": {"bonds_to_the_centre": [{"ligand": "Cp", "count": 1, "binds": "by 5 of its 5 possible donor atoms", "distances_Å": {"Sc–C": [2.478, 2.484, 2.492, 2.495, 2.501]}, "sum_of_those_bonds'_orders": 0.97, "ligand's_intrinsic_charge_e": -0.46}, {"ligand": "Cp", "count": 1, "binds": "by 5 of its 5 possible donor atoms", "distances_Å": {"Sc–C": [2.468, 2.469, 2.482, 2.486, 2.49]}, "sum_of_those_bonds'_orders": 0.99, "ligand's_intrinsic_charge_e": -0.44}, {"ligand": "NHtBu", "count": 1, "distances_Å": {"Sc–N": 2.011}, "bond_order": 0.96, "relaxed_force_constant_N_per_m": 231, "ligand's_intrinsic_charge_e": -0.37}], "angles_degrees": {"Cp–Sc–Cp": [134], "Cp–Sc–N": [110, 116]}, "centre's_charge_e": {"intrinsic": 1.28, "Bader": 1.86}, "dipole_moment_D": 0.39, "highest_filled_level_eV": -6.02, "orbital_gap_eV": 4.85, "zero_point_energy_kJ_per_mol": 804.8, "entropy_at_298_K_J_per_mol_K": 539, "strongest_harmonic_infrared_bands_[cm⁻¹,km/mol]": [[796, 94], [803, 287], [1044, 71], [1253, 103], [3122, 71]], "atoms_Å": "Sc 0.000 0.000 0.000; C 0.493 1.877 -1.577; C -0.868 1.969 -1.230; C -1.531 0.841 -1.766; C -0.575 0.050 -2.428; C 0.681 0.683 -2.297; H 1.265 2.585 -1.318; H -1.328 2.772 -0.673; H -2.586 0.627 -1.681; H -0.759 -0.886 -2.933; H 1.616 0.326 -2.703; C 1.659 -0.670 1.700; C 2.143 0.519 1.111; C 1.269 1.565 1.464; C 0.237 1.024 2.253; C 0.484 -0.356 2.408; H 2.109 -1.648 1.617; H 3.034 0.613 0.507; H 1.362 2.599 1.170; H -0.593 1.571 2.678; H -0.129 -1.044 2.966; C -2.469 -2.735 1.723; C -1.394 -2.972 0.659; C -1.939 -3.949 -0.382; C -0.168 -3.608 1.307; N -1.048 -1.717 -0.001; H -2.745 -3.663 2.230; H -3.367 -2.314 1.265; H -2.115 -2.025 2.472; H -2.830 -3.536 -0.865; H -2.218 -4.903 0.071; H -1.189 -4.140 -1.153; H -0.422 -4.580 1.734; H 0.231 -2.989 2.109; H 0.618 -3.752 0.563; H -1.639 -1.655 -0.821"}}, {"species": "ScCp2", "name": "bis(cyclopentadienyl)scandium", "formula": "C10H10Sc", "spin": "doublet", "⟨S²⟩_in_ωB97M-V": 0.751, "starts_relaxed": {"by the learned potential": 32, "by DFT, until clearly higher": 2}, "in_PBE0-D3(BJ)": {"bonds_to_the_centre": [{"ligand": "Cp", "count": 2, "binds": "by 5 of its 5 possible donor atoms", "distances_Å": {"Sc–C": [2.399, 2.401, 2.453, 2.457, 2.49]}, "sum_of_those_bonds'_orders": 1.05, "ligand's_intrinsic_charge_e": -0.58}], "angles_degrees": {"Cp–Sc–Cp": [179]}, "centre's_charge_e": {"intrinsic": 1.16, "Bader": 1.52}, "centre's_intrinsic_spin_population": 0.86, "dipole_moment_D": 0.36, "highest_filled_level_eV": -3.63, "orbital_gap_eV": 2.68, "zero_point_energy_kJ_per_mol": 435.0, "entropy_at_298_K_J_per_mol_K": 422, "strongest_harmonic_infrared_bands_[cm⁻¹,km/mol]": [[394, 21], [748, 80], [790, 176], [1004, 65], [1029, 53]], "atoms_Å": "Sc 0.000 0.000 0.000; C -1.691 0.811 1.496; C -2.271 -0.244 0.739; C -1.635 -1.451 1.122; C -0.672 -1.145 2.106; C -0.701 0.245 2.338; H -1.988 1.849 1.474; H -3.087 -0.151 0.038; H -1.858 -2.436 0.740; H -0.018 -1.855 2.593; H -0.088 0.781 3.047; C 0.988 1.532 -1.558; C 2.082 0.999 -0.831; C 2.183 -0.373 -1.136; C 1.160 -0.701 -2.049; C 0.415 0.475 -2.316; H 0.682 2.568 -1.576; H 2.735 1.550 -0.170; H 2.915 -1.058 -0.733; H 0.986 -1.676 -2.480; H -0.405 0.562 -3.012"}}, {"species": "NHtBu", "name": "tert-butylaminyl radical", "formula": "C4H10N", "smiles": "CC(C)(C)[NH]", "spin": "doublet", "⟨S²⟩_in_ωB97M-V": 0.754}], "run_times": ["search over shapes, conformers and spins, with the learned potential OrbMol-v2, 3 runs (15 to 36 atoms): 44 to 317 s each on 4 vCPUs (AMD EPYC).", "PBE0-D3(BJ) relaxations and vibrations, in the DFT code (36 atoms): 460 s on 16 vCPUs (AMD EPYC).", "single points in four functionals, with PBE0's charges and bond orders, in the DFT code (36 atoms): 271 s on 16 vCPUs (AMD EPYC).", "PBE0-D3(BJ) relaxations and vibrations, in the DFT code (21 atoms): 555 s on 8 vCPUs (AMD EPYC).", "single points in four functionals, with PBE0's charges and bond orders, in the DFT code (21 atoms): 391 s on 8 vCPUs (AMD EPYC).", "PBE0-D3(BJ) relaxations and vibrations, in the DFT code (15 atoms): 48 s on 4 vCPUs (AMD EPYC).", "single points in four functionals, with PBE0's charges and bond orders, in the DFT code (15 atoms): 65 s on 4 vCPUs (AMD EPYC).", "CCSD(T) in a triple-zeta basis, and MP2 in a quadruple-zeta one, in the DFT code, 2 runs (21 to 36 atoms): 91 to 139 s each on one H200.", "CCSD(T) in a triple-zeta basis, and MP2 in a quadruple-zeta one, in the DFT code (15 atoms): 133 s on 16 vCPUs (AMD EPYC).", "PBE0-D3(BJ) single points of the two unrelaxed fragments, in the DFT code (21 atoms): 19 s on 16 vCPUs (AMD EPYC)."]}